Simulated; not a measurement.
{"formula": "Mg2Mo3O8", "space_group": "P6_3mc", "property": "point defect", "of": {"defect": "O vacancy", "site": ["O", "6c", 0.4875, 0.5125, 0.5806]}, "method": {"name": "r²SCAN supercell at one k-point, searched from several starting structures in PBEsol, corrected for its size, and set against HSE06's band edges", "program": "VASP 6.6.1, with our DFT code for the band edges and the permittivity, and pydefect 0.10.1 for the correction", "known_error": "Seven anion vacancies' levels were 0.6 eV from measured ones on average; formation energies were 0.5 eV off for Schottky and Frenkel pairs, nearly all in halides, and a like calculation of neutral oxygen vacancies was 0.8 eV off."}, "notes": ["The remaining notes are on the crystal's structure and ground state.", "The gap in r²SCAN is typically 20 to 30% too narrow, by our tests."], "caution": "Some of these results are doubtful; see the notes after them.", "structure": {"cell": {"a": 5.754, "c": 9.923}, "sites": [["Mg", "2b", "1/3", "2/3", 0], ["Mg", "2b", "1/3", "2/3", 0.4355], ["Mo", "6c", 0.1455, 0.8545, 0.6968], ["O", "2a", 0, 0, 0.0543], ["O", "2b", "1/3", "2/3", 0.8024], ["O", "6c", 0.1674, 0.8326, 0.3138], ["O", "6c", 0.4875, 0.5125, 0.5806]], "relaxed_in": "r²SCAN", "starting_structure": "a measured one from the Crystallography Open Database"}, "values": {"host_band_gap_eV": 2.98, "stable_charges": [2, 1, 0, -1], "transition_levels": [{"charges": "+2/+1", "above_valence_band_eV": 1.38, "below_conduction_band_eV": 1.6}, {"charges": "+1/0", "above_valence_band_eV": 1.67, "below_conduction_band_eV": 1.31}, {"charges": "0/-1", "above_valence_band_eV": 2.61, "below_conduction_band_eV": 0.37}], "formation_energy_with_fermi_level_at_valence_band_top_eV": {"+2": -0.3, "+1": 1.09, "0": 2.76, "-1": 5.37, "-2": 9.12}, "formation_energy_with_fermi_level_in_mid_gap_eV": 2.58, "growth_for_these_energies": {"favours_the_defect": "most", "chemical_potentials_from_elements_at_0_K_eV": {"O": -3.29}, "in_equilibrium_with": ["elemental Mo", "solid MgO from the Materials Project"]}, "opposite_growth": {"chemical_potentials_from_elements_at_0_K_eV": {"O": -2.3}, "in_equilibrium_with": ["solid MoO₂ from the Materials Project", "solid MgMoO₄ from the Materials Project"], "adds_to_formation_energy_eV": 0.98}, "unpaired_electrons": {"+2": 0, "+1": 1, "0": 0, "-1": 1}, "capture_of_a_carrier": {"charge_before": 2, "captures": "electron", "zero_phonon_line_eV": 1.6, "relaxation_energy_eV": 0.64, "mean_phonon_energy_meV": 44, "huang_rhys_factor": 14.4, "classical_barrier_to_nonradiative_capture_eV": 0.36, "emission_peak_if_radiative_eV": 0.96, "emission_width_at_300_K_eV": 0.48}}, "ground_state": {"method": "r²SCAN", "program": "our DFT code", "energy_above_hull_meV_per_atom": 0, "magnetic_order": "none"}, "notes_on_the_results": {"notes": ["Charges from +2 to −2 were calculated, in a supercell of 78 atoms whose images lie 9.9 Å apart. There, at one mean-value k-point, away from Γ, VASP relaxed 13 defect structures with PBEsol, and then, with r²SCAN, the best at each charge that the defect held. A relaxation stops, often at its first step in the second functional, once it is predicted to gain under 4 meV more in the first or 8 meV in the second, and that gain is counted. One that runs out of steps may have up to 50 meV left. The size correction (after Kumagai and Oba) uses a static permittivity of 6.8 to 13.8 by axis. Of three sites it is on the one that is lowest at a charge of +2, by 0.59 and 1.13 eV in PBEsol. Its other charges were started only there, and on another site its levels may differ. Of the four sites that O has, only three were calculated.", "Aligned by the mean electrostatic potential, HSE06's valence-band top lies 0.58 eV below r²SCAN's, and its conduction-band bottom 0.41 eV above r²SCAN's, whose gap is 1.99 eV with the supercell's settings. Unless it is said below, a deep level stays put while those edges move, so its depth changes by that edge's shift.", "At a charge of +2, one Mg atom nearby moves 1.3 Å away from the site, and then has 6 O at 1.98 to 2.29 Å. At a charge of +1, with one unpaired electron and 65% of the atoms' spin on two Mo, one Mg atom nearby moves 1.3 Å away from the site, and then has 6 O at 1.97 to 2.32 Å. At a charge of 0, its 2 nearest Mg (at first 1.96 to 2.11 Å away) move about 0.05 Å inwards, and its 2 nearest Mo (at first 2.08 Å away) move by under 0.05 Å on average. At a charge of −1, with one unpaired electron and 64% of the atoms' spin on two Mo, its 2 nearest Mg (at first 1.96 to 2.11 Å away) move by up to 0.2 Å inwards, and its 2 nearest Mo (at first 2.08 Å away) move about 0.1 Å inwards.", "At a charge of +2 the defect can capture an electron from the conduction-band bottom, which frees 1.60 eV. The atoms then move, by 2.2 amu^½ Å in mass-weighted distance, and give 0.64 eV to phonons, so the emission peaks at 0.96 eV. Of that relaxation, 0.20 eV is the correction for the cell's size, mostly for the ions' polarisation beyond it. The motion and its forces are only those within the cell. By the forces that set off that motion, the phonons' mean energy is 44 meV, and so the Huang–Rhys factor is 14. That makes the band 0.40 eV wide at half its height in the cold, and 0.48 eV at 300 K. The two states' parabolas cross 0.36 eV up, which is the classical barrier to capture without light. Any error in HSE06's gap passes into these energies. Stiff modes rule the phonons' mean energy, so the Huang–Rhys factor is a lower bound. The electron is taken from its band's edge, though by this method it first traps itself in this crystal, by 0.42 eV, which would lower the zero-phonon line by as much. In our tests in GaN, this method's emission peaks were 0.15 to 0.9 eV too low.", "O₂ is taken as no richer than at 1000 K and 1 bar, and all else is at 0 K. With the Fermi level less than 0.15 eV above the valence-band top its energy is below zero, so it would form until it had pushed the Fermi level back.", "At a charge of −2, where it isn't stable, the last carriers may be the band's own, which only so small a cell holds near the defect. The level (0/−1) lies inside r²SCAN's own conduction band, and would leave the gap if it moved with that edge to HSE06's. By this method, the last electron at a charge of −1 is bound hardly more deeply, if at all, than one that traps itself in the perfect crystal, which gains 0.42 eV with its self-interaction avoided. So it may belong or pass to the host, and that charge may not be stable. Only the nearest neighbours are listed, so longer bonds may be left out. In such a compound of Mo, HSE06's gap may be too wide as well as too narrow, and the levels' depths err with it. The edges' error also passes into the formation energies of charged states, and of those with a shallow or localised carrier."]}, "run_times": {"this_property": ["Our DFT code, r²SCAN single point (26 atoms, 48 k-points): 14 s on 4 vCPUs (Intel Xeon).", "Our DFT code, HSE06 single point with band energies (26 atoms, 48 k-points, bands at 1 k-point): 59 s on 16 vCPUs (AMD EPYC).", "Our DFT code, r²SCAN single point with band energies (26 atoms, 75 k-points, bands at 4 k-points): 21 s on 4 vCPUs (Intel Xeon).", "Our DFT code, r²SCAN DFPT Γ-point phonons, permittivity and Born charges with their ground state (26 atoms, 75 k-points, further k-points of its own for the field's response): 3.0 min on 16 vCPUs (Intel Xeon).", "pydefect, finite-size charge corrections, 16 runs: 2 to 3 s each on 4 vCPUs, summing to 37 s.", "Its runs, timed or not, include those on the perfect crystal, and any on an element, but not those behind its hull of competing phases."]}}